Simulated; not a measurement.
{"formula": "Ti8C3N", "space_group": "P6_3mc", "property": "relaxed structure and formation energy", "method": {"name": "r²SCAN", "program": "dft", "known_error": "On alloys and other crystals with few anions or none in our tests, it missed measured formation enthalpies by 0.05 eV per atom and volumes by 1.5% on average. Its competing phases and elements may have used one too. Put on one zero, their energies agreed within 0.13 meV per atom in nine of ten, but about one magnetic run in fifty ended in another state."}, "notes": ["A learned potential took the relaxation's first steps, and DFT finished it. No distortion of lower symmetry was looked for, except any that an order of spins or orbitals brings, so the crystal may be unstable against one.", "The hull is built from a list of measured and predicted phases of these elements, in the same method. Most of those were relaxed by a learned potential and then loosely by DFT, which in a few left the potential's cell as it was.", "In our tests the cohesive energies of 22 transition metals missed by 0.4 eV per atom on average, and a compound carries its elements' errors in proportion.", "The states at the Fermi level are averaged over about 0.1 eV.", "A label such as Ti1 counts that element's sites, in the structure's order.", "The formation energy is relative to ω-Ti (lower in r²SCAN than its usual form), graphite and N₂ molecules.", "Our list of phases has no other structure of this formula, so none was compared."], "structure": {"cell": {"a": 6.042, "c": 9.842}, "sites": [["Ti", "2a", 0, 0, 0], ["Ti", "2b", "1/3", "2/3", 0.2294], ["Ti", "6c", 0.1645, 0.8355, 0.7381], ["Ti", "6c", 0.4916, 0.5084, 0.9867], ["C", "6c", 0.1669, 0.8331, 0.1133], ["N", "2b", "1/3", "2/3", 0.8579]], "relaxed_in": "r²SCAN", "before_relaxation": {"source": "a calculated one from the Alexandria database", "space_group": "P6_3mc", "cell": {"a": 6.058, "c": 9.873}, "sites": [["Ti", "2a", 0, 0, 0], ["Ti", "2b", "1/3", "2/3", 0.2302], ["Ti", "6c", 0.1646, 0.8354, 0.738], ["Ti", "6c", 0.4919, 0.5081, 0.9872], ["C", "6c", 0.167, 0.833, 0.1139], ["N", "2b", "1/3", "2/3", 0.8578]]}}, "values": {"formation_energy_eV_per_atom": -0.893, "energy_above_hull_meV_per_atom": 39, "cohesive_energy_eV_per_atom": 6.32, "band_gap_eV": 0.0, "states_at_fermi_level_per_eV_per_atom": 0.58, "unenhanced_sommerfeld_coefficient_mJ_per_K2_per_mol_of_atoms": 1.36, "density_g_per_cm3": 4.62, "volume_Å3_per_atom": 12.96, "magnetic_order": "none", "dimensions_of_bonding": 3, "is_polar": true, "nearest_neighbours_Å": {"Ti–C": 2.07, "Ti–N": 2.09}, "neighbours": {"Ti1": "3 C at 2.07 Å and 12 Ti (3 at 2.91, 6 at 3.03 and 3 at 3.10 Å)", "Ti2": "3 C at 2.08 Å and 12 Ti (3 at 2.91, 6 at 3.02 and 3 at 3.13 Å)", "Ti3": "1 N at 2.12 Å, 2 C at 2.12 Å and 12 Ti at 2.91 to 3.10 Å", "Ti4": "1 N at 2.09 Å, 2 C at 2.11 Å and 12 Ti at 2.87 to 3.17 Å", "C": "6 Ti at 2.07 to 2.12 Å [CTi₆ octahedron, angles 86 to 93°]", "N": "6 Ti (3 at 2.09 and 3 at 2.12 Å) [NTi₆ octahedron]"}, "lowest_mixture_of_other_formulas": [{"formula": "Ti3C2", "space_group": "Fddd", "share_of_atoms": 0.521, "formation_energy_eV_per_atom": -0.903, "structure_is_from": "Alexandria"}, {"formula": "Ti6CN2", "space_group": "P4_2/mnm", "share_of_atoms": 0.375, "formation_energy_eV_per_atom": -1.229, "structure_is_from": "Alexandria"}, {"formula": "Ti", "share_of_atoms": 0.104}], "energy_above_that_mixture_meV_per_atom": 39}, "notes_on_the_results": {"notes": ["Through their 3 C, Ti1 and Ti2 each share edges with 3 Ti, and corners with 9 Ti (Ti–C–Ti 92 to 179°). Through its 2 C and 1 N, Ti3 shares an edge with 1 Ti, and corners with 13 Ti (Ti–C/N–Ti 89 to 178°). Through its 2 C and 1 N, Ti4 shares edges with 3 Ti, and corners with 9 Ti (Ti–N/C–Ti 90 to 178°).", "The relaxed crystal is itself among the listed phases, one from Alexandria.", "No lower state came from starting with parallel or opposed spins."]}, "run_times": {"relaxation_and_ground_state": ["The learned potential PET-MAD, first guess at the structure, which DFT may not use (24 atoms): 16 s on 4 vCPUs (Intel Xeon).", "r²SCAN single point, 10 runs (24 atoms): from 16 s (144 k-points, light settings) to 2.6 min (144 k-points, spin-polarised, light settings) on 4 vCPUs, summing to 12 min.", "r²SCAN single point (24 atoms, 144 k-points, spin-polarised, light settings): 7 s on one H100 GPU.", "r²SCAN single point, 3 runs (spin-polarised, light settings): from 14 s to 5.7 min (both of those: 24 atoms, 144 k-points) on 16 vCPUs, summing to 9.5 min.", "r²SCAN relaxation (24 atoms, 144 k-points, 5 steps): 15 s on 16 vCPUs (AMD EPYC).", "r²SCAN single point with band energies (24 atoms, 196 k-points, bands at 88 k-points): 4 s on one H100 GPU.", "Together these used 3.4 vCPU-hours and 11 s of an H100."]}}